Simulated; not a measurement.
{"formula": "CdBeSe2", "space_group": "Pna2_1", "property": "point defect", "of": {"defect": "interstitial H"}, "method": {"name": "DD-RSH-CAM supercell at one k-point, with the atoms held where r²SCAN left them after a search in PBEsol, and corrected for its size", "program": "VASP 6.6.1, with our DFT code for the band gap and the permittivities, and pydefect 0.10.1 for the correction", "known_error": "Hydrogen's levels were 0.13 eV from measured ones on average in eight semiconductors."}, "notes": ["Charges from +1 to −1 were calculated, in a supercell of 64 atoms whose images lie 12.4 Å apart. There, at one mean-value k-point, away from Γ, VASP relaxed twelve defect structures with PBEsol, and then, with r²SCAN, the best at each charge that the defect held. A relaxation stops, often at its first step in the second functional, once it is predicted to gain under 4 meV more in the first or 8 meV in the second, and that gain is counted. One that runs out of steps may have up to 50 meV left. The size correction (after Kumagai and Oba) uses a static permittivity of 9.0 to 9.7 by axis.", "VASP then ran DD-RSH-CAM on four of the defect's structures and on the perfect cell, with the atoms held. Those are the states that were stable in r²SCAN or might become so, and the hybrid hasn't tested any other charge. The valence-band top is the perfect cell's highest level, moved by r²SCAN's step from its k-point to the true top, and the gap of 3.3 eV is DD-RSH-CAM's by our DFT code. DD-RSH-CAM's share of exact exchange falls from 100% at short range to 16% at long range, which is the inverse of the crystal's electronic permittivity, and is half way between at 0.4 Å.", "Only its likeliest places were calculated, so a lower one may have been missed. Only the nearest neighbours are listed, so longer bonds may be left out.", "The remaining notes are on the crystal's structure and ground state.", "The gap in r²SCAN is typically 20 to 30% too narrow, by our tests."], "values": {"host_band_gap_eV": 3.31, "stable_charges": [1, -1], "transition_levels": [{"charges": "+1/-1", "above_valence_band_eV": 2.04, "below_conduction_band_eV": 1.27}]}, "structure": {"cell": {"a": 6.785, "b": 8.032, "c": 6.525}, "sites": [["Cd", "4a", 0.0887, 0.1227, 0], ["Be", "4a", 0.0719, 0.6258, 0.0014], ["Se", "4a", 0.0534, 0.5982, 0.6575], ["Se", "4a", 0.109, 0.1518, 0.5961]], "relaxed_in": "r²SCAN", "starting_structure": "a calculated one from the Alexandria database"}, "ground_state": {"method": "r²SCAN", "program": "our DFT code", "energy_above_hull_meV_per_atom": 26, "magnetic_order": "none"}, "notes_on_the_results": {"notes": ["As the Fermi level rises through the gap, the defect's charge goes from +1 to −1. (+1/−1) lies 2.04 eV above the valence-band top and 1.27 eV below the conduction-band bottom. It takes more than one electron at once (negative U), and there the charge 0 lies 0.71 eV higher.", "Counting from the valence-band top, the study from r²SCAN's energies, in HSE06's gap of 2.8 eV, has (+1/−1) at 1.64 eV. That puts (+1/−1) 1.17 eV below HSE06's conduction-band bottom.", "At a charge of +1, it has 1 Se at 1.50 Å, and one Cd atom has moved 0.8 Å away from it. At a charge of −1, it has 1 Be at 1.39 Å and 1 Cd at 2.09 Å, and one Be atom has moved 1.0 Å towards it."]}, "run_times": {"this_property": ["Our DFT code, r²SCAN DFPT permittivity and Born charges with their ground state (16 atoms, 48 k-points, further k-points of its own for the field's response): 68 s on 16 vCPUs (AMD EPYC).", "Our DFT code, RPA@r²SCAN dielectric matrix at one q-point with its ground state (16 atoms, 2 k-points, 1,483 empty bands, 150 eV screening cutoff): 55 s on 16 vCPUs (AMD EPYC).", "Our DFT code, DD-RSH-CAM single point (16 atoms, 36 k-points): 2.7 min on 16 vCPUs (AMD EPYC).", "Our DFT code, r²SCAN single point (16 atoms, 36 k-points): 16 s on 4 vCPUs (AMD EPYC).", "Our DFT code, HSE06 single point (16 atoms, 36 k-points): 1.8 min on 16 vCPUs (AMD EPYC).", "Our DFT code, r²SCAN single point with band energies (16 atoms, 54 k-points, bands at 4 k-points): 22 s on 4 vCPUs (AMD EPYC).", "Our DFT code, r²SCAN DFPT Γ-point phonons, permittivity and Born charges with their ground state (16 atoms, 48 k-points, further k-points of its own for the field's response): 2.9 min on 16 vCPUs (AMD EPYC).", "pydefect, finite-size charge corrections, 18 runs: 2 to 3 s each on 4 vCPUs (AMD EPYC), summing to 39 s.", "Its runs, timed or not, include those on the perfect crystal, and the semilocal search for the defect's structures."]}}